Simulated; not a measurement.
{"formula": "La3InSe6", "space_group": "Cmc2_1", "property": "Bader charges", "method": {"name": "r²SCAN+rVV10, with Bader's analysis of the density", "program": "our DFT code", "known_error": "In our tests on over 100 crystals, our DFT code's and VASP's mean charges of an element differed by 0.01 e in the median, and by about 0.3 e at most, in perchlorates, where our DFT code's match a calculation with all the electrons."}, "notes": ["Sites are numbered by element in the order of the structure's list, and are given only where an element's atoms differ by 0.05 e or more.", "A Bader charge is not an oxidation state: in a salt it's usually smaller, and in an alloy it also counts how the atoms share the space.", "Our own script averages the atoms' charges, and gives any maximum of the density on a bond between two like atoms of a non-metal or metalloid to those atoms.", "The remaining notes are on the crystal's structure and ground state.", "The gap in r²SCAN+rVV10 is typically 20 to 30% too narrow, by our tests."], "caution": "The crystal's structure or ground state is in some doubt; see the notes after the results.", "values": {"mean_charges_e": {"La": 1.87, "In": 1.13, "Se": -1.12}, "charges_of_unlike_sites_e": {"Se1": -1.05, "Se2": -1.13, "Se3": -1.2, "Se4": -1.08}, "mean_basin_volumes_Å3": {"La": 22.3, "In": 21.5, "Se": 35.3}}, "structure": {"cell": {"a": 11.665, "b": 14.487, "c": 7.104}, "sites": [["La", "4a", 0, 0.0991, 0], ["La", "8b", 0.1852, 0.4011, 0.0869], ["In", "4a", 0, 0.3006, 0.6232], ["Se", "4a", 0, 0.2793, 0.2651], ["Se", "4a", 0, 0.4656, 0.7785], ["Se", "8b", 0.1617, 0.0293, 0.2925], ["Se", "8b", 0.1713, 0.2331, 0.8114]], "relaxed_in": "r²SCAN+rVV10", "starting_structure": "a calculated one from the Open Quantum Materials Database"}, "ground_state": {"method": "r²SCAN+rVV10", "program": "our DFT code", "energy_above_hull_meV_per_atom": 29, "magnetic_order": "none"}, "notes_on_the_results": {"notes": ["The remaining notes are on the crystal's structure and ground state.", "The crystal lies 29 meV per atom above another structure of this formula, one built by analogy with a form of Pr₃InSe₆, in space group Pnnm."]}, "run_times": {"this_property": ["Our DFT code, r²SCAN+rVV10 single point with Bader charges (20 atoms, 64 k-points): 39 s on 16 vCPUs (AMD EPYC)."]}}